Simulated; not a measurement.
{"series": "The Al vacancy on Al3Zr (L12)", "what_changes": "the face", "about": "These values are gathered from the members' own records, and the series may have further members that aren't given here. A pair of members is compared in the methods that have both. The methods disagree on it if two put it in opposite orders, each by more than any stated margin, and it's otherwise too close to tell if one is within that margin. Signs are counted likewise. A percentage is null where the mean size is within the margin. Agreement between methods doesn't show that they're right.", "quantities": [{"quantity": "its migration barrier in the easiest direction, in eV", "methods_and_checks": ["Plane-wave DFT, on the structures of each member's meta-GGA, which began from a learned potential's search. PBEsol and RPBE are single points. A migration barrier is the highest saddle of the lowest route found on which the defect advances without end, over the lowest form that has the same atoms, which needn't lie on that route. The faces are bare and relaxed, and are ideal cuts unless a note says otherwise. A plane's energy here is the mean of an ideal cut's two sides, so a single face of another plane can be lower. This method missed its lab check. The main method differed from 11 measured barriers of a metal's own adatom, on faces of Al, Cu, Ir, Rh and W, by 22% on average (9 too high), and gave no value for 1 more. Our limit for passing is 20%. Vacancies, formation energies and compounds' faces are unchecked."], "members": [{"member": "(100)", "note": "Its cell has 80 sites. Some of its structures, but not all, have moments on the slab's held underside, and their magnetism lowers them by up to 0.03 eV in r²SCAN. So that much of its energies' differences may not be the defect's own.", "r²SCAN": 2.64, "PBEsol": 2.61, "RPBE": 2.39}, {"member": "(110)", "note": "Its cell has 84 sites.", "r²SCAN": 0.98, "PBEsol": 0.99, "RPBE": 0.88}, {"member": "(111)", "note": "Its cell has 60 sites.", "r²SCAN": 1.23, "PBEsol": 1.13, "RPBE": 1.08}], "agreement": {"margin": 0.05, "all methods": {"on_each_member's_sign": {"agree": 3, "disagree": 0}, "on_each_pair's_order": {"agree": 3, "disagree": 0}}, "PBEsol against r²SCAN": {"on_each_member's_sign": {"agree": 3, "disagree": 0}, "on_each_pair's_order": {"agree": 3, "disagree": 0}, "mean_difference": -0.04, "mean_absolute_difference_as_percent_of_the_mean_size": 2.9, "mean_absolute_difference_in_changes_between_members_as_percent_of_their_mean_size": 6.6}, "RPBE against r²SCAN": {"on_each_member's_sign": {"agree": 3, "disagree": 0}, "on_each_pair's_order": {"agree": 3, "disagree": 0}, "mean_difference": -0.167, "mean_absolute_difference_as_percent_of_the_mean_size": 10.3, "mean_absolute_difference_in_changes_between_members_as_percent_of_their_mean_size": 9.0}}}, {"quantity": "its activation energy in the easiest direction, with its effective formation from the bulk at the exact composition, in eV", "methods_and_checks": ["Plane-wave DFT, on the structures of each member's meta-GGA, which began from a learned potential's search. PBEsol and RPBE are single points. A migration barrier is the highest saddle of the lowest route found on which the defect advances without end, over the lowest form that has the same atoms, which needn't lie on that route. The faces are bare and relaxed, and are ideal cuts unless a note says otherwise. A plane's energy here is the mean of an ideal cut's two sides, so a single face of another plane can be lower. This method missed its lab check. The main method differed from 11 measured barriers of a metal's own adatom, on faces of Al, Cu, Ir, Rh and W, by 22% on average (9 too high), and gave no value for 1 more. Our limit for passing is 20%. Vacancies, formation energies and compounds' faces are unchecked."], "members": [{"member": "(100)", "note": "Its cell has 80 sites. Some of its structures, but not all, have moments on the slab's held underside, and their magnetism lowers them by up to 0.03 eV in r²SCAN. So that much of its energies' differences may not be the defect's own.", "r²SCAN": 4.28, "PBEsol": 4.29, "RPBE": 3.89}, {"member": "(110)", "note": "Its cell has 84 sites.", "r²SCAN": 1.36, "PBEsol": 1.4, "RPBE": 1.16}, {"member": "(111)", "note": "Its cell has 60 sites.", "r²SCAN": 2.99, "PBEsol": 2.91, "RPBE": 2.71}], "agreement": {"margin": 0.05, "all methods": {"on_each_member's_sign": {"agree": 3, "disagree": 0}, "on_each_pair's_order": {"agree": 3, "disagree": 0}}, "PBEsol against r²SCAN": {"on_each_member's_sign": {"agree": 3, "disagree": 0}, "on_each_pair's_order": {"agree": 3, "disagree": 0}, "mean_difference": -0.01, "mean_absolute_difference_as_percent_of_the_mean_size": 1.5, "mean_absolute_difference_in_changes_between_members_as_percent_of_their_mean_size": 4.1}, "RPBE against r²SCAN": {"on_each_member's_sign": {"agree": 3, "disagree": 0}, "on_each_pair's_order": {"agree": 3, "disagree": 0}, "mean_difference": -0.29, "mean_absolute_difference_as_percent_of_the_mean_size": 10.1, "mean_absolute_difference_in_changes_between_members_as_percent_of_their_mean_size": 6.5}}}]}